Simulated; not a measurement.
{"formula": "ZnAu2F8", "space_group": "P2_1/c", "property": "point defect", "of": {"defect": "Li on Zn's site"}, "method": {"name": "HSE06 supercell at one k-point, with the atoms held where r²SCAN left them after a search in PBEsol, and corrected for its size", "program": "VASP 6.6.1, with our DFT code for the band gap and the permittivities, and pydefect 0.10.1 for the correction", "known_error": "Only two deep acceptors' levels were checked, which were 0.06 and 0.13 eV deeper than measured; it binds localised holes less deeply than our study in r²SCAN, by up to 2 eV in the widest gaps."}, "notes": ["Charges from +1 to −1 were calculated, in a supercell of 88 atoms whose images lie 11.0 Å apart. There, at one mean-value k-point, away from Γ, VASP relaxed eight defect structures with PBEsol, and then, with r²SCAN, the best at each charge that the defect held. A relaxation stops, often at its first step in the second functional, once it is predicted to gain under 4 meV more in the first or 8 meV in the second, and that gain is counted. One that runs out of steps may have up to 50 meV left. The size correction (after Kumagai and Oba) uses a static permittivity of 4.1 to 6.7 by axis.", "Only the nearest neighbours are listed, so longer bonds may be left out.", "The remaining notes are on the crystal's structure and ground state.", "In our tests on compounds of Rh, Ir, Pd, Pt or Au with oxygen or a halogen, the gap in r²SCAN was typically 30 to 50% narrower than HSE06's, which may itself be too wide."], "caution": "Some of these results are doubtful; see the notes after them.", "values": {"host_band_gap_eV": 3.92, "stable_charges": [0, -1], "further_charges_may_be_stable": true, "transition_levels": [{"charges": "0/-1", "above_valence_band_eV": null, "below_conduction_band_eV": null}]}, "structure": {"cell": {"a": 5.517, "b": 5.509, "c": 10.777, "beta": 109.73}, "sites": [["Zn", "2a", 0, 0, 0], ["Au", "4e", 0.3673, 0.2057, 0.3367], ["F", "4e", 0.0674, 0.1004, 0.1914], ["F", "4e", 0.1657, 0.2052, 0.4561], ["F", "4e", 0.329, 0.6902, 0.5199], ["F", "4e", 0.4357, 0.7006, 0.2783]], "relaxed_in": "r²SCAN", "starting_structure": "a measured one from the Crystallography Open Database"}, "ground_state": {"method": "r²SCAN", "program": "our DFT code", "energy_above_hull_meV_per_atom": 0, "magnetic_order": "none"}, "notes_on_the_results": {"notes": ["VASP then ran HSE06 on two of the defect's structures and on the perfect cell, with the atoms held. Those are the states that were stable in r²SCAN or might become so, and the hybrid hasn't tested any other charge. The valence-band top is the perfect cell's highest level, moved by r²SCAN's step from its k-point to the true top, and the gap of 3.9 eV is HSE06's by our DFT code. These values leave out spin–orbit coupling, which narrows the ground state's gap by 0.09 eV.", "As the Fermi level rises through the gap, the defect's charge goes from 0 to −1. (0/−1) isn't settled: at a charge of 0, the study in r²SCAN, with self-interaction taken out, traps its hole, and the hybrid binds it less than that study does, and by under 0.6 eV if at all, on a structure from that study. It isn't known whether the defect can turn positive.", "Counting from the valence-band top, the study from r²SCAN's energies, in the same gap, has (0/−1) at 1.49 eV. That study's energy at a charge of 0 isn't plain r²SCAN's, whose self-interaction tends to spread a carrier. The trapped hole's energy is taken from its orbital, as calculated in the same structure without that carrier.", "At a charge of −1, it has 6 F at 2.02 to 2.09 Å, where Zn had 6 F at 2.00 to 2.04 Å.", "With self-interaction taken out, the study in r²SCAN traps a hole 1.49 eV from the valence-band top, at a charge of 0. Methods can differ by half an eV or more on such a carrier, even on one structure.", "These further numbers aren't settled. A state at a charge of 0 isn't counted, since a carrier is bound less than in r²SCAN with its self-interaction taken out. If it is counted, then by HSE06's own states, at 0 and −1, (0/−1) lies 0.48 eV above the valence-band top. The energy of so spread a hole depends on the cell. At its one k-point, the perfect crystal's highest filled level lies 0.06 eV below the valence-band top, and the hole gains up to 0.11 eV by exchange with itself.", "No starting structure put a second hole into the first one's distortion, so a state with two may lie lower than any here, which would deepen its level or add one.", "HSE06 often makes so wide a gap too narrow, by a few tenths of an eV or, in the widest, by over 2 eV, so levels may lie further from one edge or both than is given, and one just inside the true gap may be missed.", "The remaining notes are on the crystal's structure and ground state.", "Learned potentials relaxed some other structures of this formula and put them higher, and DFT didn't calculate them, so one may still be lower."]}, "run_times": {"this_property": ["Our DFT code, r²SCAN single point (22 atoms, 36 k-points): 16 s on 4 vCPUs (AMD EPYC).", "Our DFT code, HSE06 single point with band energies (22 atoms, 32 k-points, bands at 1 k-point): 2.0 min on 16 vCPUs (AMD EPYC).", "Our DFT code, r²SCAN single point with band energies (22 atoms, 72 k-points, bands at 4 k-points): 27 s on 4 vCPUs (AMD EPYC).", "Our DFT code, r²SCAN DFPT Γ-point phonons, permittivity and Born charges with their ground state (22 atoms, 48 k-points, further k-points of its own for the field's response): 1.8 min on 16 vCPUs (AMD EPYC).", "pydefect, finite-size charge corrections, 16 runs: 2 to 4 s each on 4 vCPUs, summing to 49 s.", "Its runs, timed or not, include those on the perfect crystal, and the semilocal search for the defect's structures."]}}